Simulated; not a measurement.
{"material": "Re(0001) on SrMoO₃(110) (cubic perovskite structure)", "family": "metal films on metallic oxides", "design": {"metal": "Re(0001)", "substrate": "SrMoO3(110)"}, "interface": "Re(0001) on SrMoO₃(110) (cubic perovskite structure)", "metal_structure": "hcp", "model": "A clean film on a clean face, at 0 K. It is strained to a common cell with at least six of its atoms to a layer, and never to a smaller one or a multiple of that, even where the two lattices match, so it usually meets the face at many different sites. The work of adhesion is the work to part them, or twice the metal's surface energy if that is less. The contact angle follows from it by the Young–Dupré equation.", "method": "r²SCAN+rVV10 with PAW at 450 eV, in the DFT code. The learned potential PET-MAD searched for the face's reconstruction and the film's placing, and DFT relaxed the lowest that it found, with the ceramic's lower half held and the film's outer layers rigid. There is no dipole correction. Each material's crystal and surface energy, and an insulator's band edges, were calculated once beforehand, and aren't among this design's timed runs.", "check_against_measurements": {"summary": "No measurement of wetting was found for these crystals, so the values are unchecked. On insulating oxides and halides, the same method's changes were 0.73 J/m² off, against 0.84 for predicting none.", "properties": {}}, "warnings": ["This face is polar, so half of its outermost plane was moved to the slab's other side. A real one may be compensated otherwise."], "caution": "Some of these results are doubtful; see the notes after them.", "work_of_adhesion_J_per_m2": 2.46, "work_to_part_J_per_m2": 2.46, "work_to_part_before_sides_relax_J_per_m2": 4.18, "work_to_part_by_PET_MAD_J_per_m2": 2.14, "given_back_as_sides_relax_J_per_m2": {"film": 0.37, "ceramic": 1.36}, "contact_angle_degrees": 103, "metal_surface_energy_J_per_m2": 3.21, "ceramic_surface_energy_mean_of_both_faces_J_per_m2": 1.74, "first_layer_above_highest_ceramic_atom_angstrom": 1.37, "first_layer_to_nearest_ceramic_atom": {"Re–O": {"least_angstrom": 2.01, "mean_angstrom": 2.43, "film_atoms": 16, "film_atoms_near_the_least": 11, "near_means_within_angstrom": 0.35}, "Re–Mo": {"least_angstrom": 2.44, "mean_angstrom": 3.01, "film_atoms": 16, "film_atoms_near_the_least": 8, "near_means_within_angstrom": 0.35}, "Re–Sr": {"least_angstrom": 3.1, "mean_angstrom": 3.49, "film_atoms": 16, "film_atoms_near_the_least": 5, "near_means_within_angstrom": 0.35}}, "in_the_top_angstrom_of_a_cell_of_the_bare_face": "1 O", "area_angstrom2": 110.9, "film_principal_strains": [0.0385, 0.0176], "angle_as_laid_between_film_shortest_in_plane_bond_and_face_shortest_repeat_degrees": 29.5, "k_mesh": [5, 2, 1], "crystals": ["SrMoO₃ is indexed in Pm-3m, with a = 3.961 Å, as DFT relaxed it. It started from the Materials Project's entry mp-18747, which PET-MAD relaxed first."], "structure_relaxed_by_PET_MAD": {"cell_angstrom": [[-5.602, 0.0, 0.0], [0.0, -19.805, 0.0], [0.0, 0.0, 26.913]], "elements": ["O", "O", "O", "O", "O", "Mo", "Mo", "Mo", "Mo", "Mo", "O", "O", "O", "O", "O", "Sr", "Sr", "Sr", "Sr", "Sr", "O", "O", "O", "O", "O", "O", "O", "O", "O", "O", "Mo", "Mo", "Mo", "Mo", "Mo", "O", "O", "O", "O", "O", "Sr", "Sr", "Sr", "Sr", "Sr", "O", "O", "O", "O", "O", "O", "O", "O", "O", "O", "Sr", "Sr", "Sr", "Sr", "Sr", "Mo", "Mo", "Mo", "Mo", "Mo", "O", "O", "O", "O", "O", "O", "O", "O", "O", "O", "Re", "Re", "Re", "Re", "Re", "Re", "Re", "Re", "Re", "Re", "Re", "Re", "Re", "Re", "Re", "Re", "Re", "Re", "Re", "Re", "Re", "Re", "Re", "Re", "Re", "Re", "Re", "Re", "Re", "Re", "Re", "Re", "Re", "Re", "Re", "Re", "Re", "Re", "Re", "Re", "Re", "Re", "Re", "Re", "Re", "Re", "Re", "Re", "Re", "Re", "Re", "Re", "Re", "Re", "Re", "Re", "Re", "Re", "Re", "Re", "Re", "Re", "Re", "Re"], "positions_angstrom": [[-3.975, -15.843, 5.5], [-3.975, -11.882, 5.5], [-3.975, -7.921, 5.5], [-3.975, -3.96, 5.5], [-3.975, -19.804, 5.5], [-5.446, -15.841, 6.559], [-5.446, -11.88, 6.559], [-5.446, -7.919, 6.559], [-5.446, -3.958, 6.559], [-5.446, -19.802, 6.559], [-0.023, -13.862, 6.553], [-0.023, -9.902, 6.553], [-0.023, -5.941, 6.553], [-0.023, -1.98, 6.553], [-0.023, -17.823, 6.553], [-2.717, -13.862, 6.534], [-2.717, -9.901, 6.534], [-2.717, -5.94, 6.534], [-2.717, -1.979, 6.534], [-2.717, -17.823, 6.534], [-4.439, -15.845, 8.249], [-4.439, -11.884, 8.249], [-4.439, -7.923, 8.249], [-4.439, -3.962, 8.249], [-4.439, -0.001, 8.249], [-1.554, -15.842, 7.737], [-1.554, -11.882, 7.737], [-1.554, -7.921, 7.737], [-1.554, -3.96, 7.737], [-1.554, -19.803, 7.737], [-2.801, -15.844, 9.346], [-2.801, -11.883, 9.346], [-2.801, -7.922, 9.346], [-2.801, -3.961, 9.346], [-2.801, 0.0, 9.346], [-2.801, -13.863, 9.346], [-2.801, -9.902, 9.346], [-2.801, -5.942, 9.346], [-2.801, -1.981, 9.346], [-2.801, -17.824, 9.346], [0.0, -13.863, 9.346], [0.0, -9.902, 9.346], [0.0, -5.942, 9.346], [0.0, -1.981, 9.346], [0.0, -17.824, 9.346], [-1.195, -15.849, 10.379], [-1.154, -12.006, 10.681], [-1.223, -7.846, 10.365], [-1.23, -4.045, 10.366], [-1.15, 0.113, 10.644], [-3.856, -15.852, 11.093], [-3.953, -11.914, 11.009], [-4.029, -7.815, 11.066], [-4.03, -4.07, 11.074], [-3.957, -19.76, 10.998], [-2.45, -13.861, 11.959], [-2.654, -9.941, 11.896], [-2.556, -5.937, 11.967], [-2.676, -1.934, 11.899], [-2.427, -17.799, 11.945], [0.63, -15.852, 12.739], [0.208, -11.797, 12.408], [0.179, -8.0, 12.52], [0.186, -3.884, 12.542], [0.18, -19.886, 12.38], [-5.102, -13.85, 12.517], [-5.54, -9.866, 11.86], [-5.647, -5.939, 12.612], [-5.536, -2.018, 11.852], [-5.164, -17.842, 12.517], [-1.273, -15.807, 13.013], [-1.803, -11.751, 13.527], [-1.705, -8.063, 12.893], [-1.702, -3.8, 12.896], [-1.786, -19.879, 13.393], [-7.436, -28.128, 14.874], [-4.542, -28.258, 14.742], [-5.895, -25.732, 14.807], [-7.445, -23.314, 14.868], [-3.214, -25.714, 15.055], [-4.525, -23.223, 14.755], [-6.03, -20.73, 14.808], [-7.565, -18.426, 14.982], [-3.437, -20.648, 14.769], [-4.796, -18.253, 14.61], [-6.414, -15.817, 14.981], [-7.528, -13.283, 15.009], [-3.436, -15.872, 14.855], [-4.783, -13.465, 14.599], [-6.027, -30.682, 14.837], [-3.407, -30.734, 14.786], [-6.038, -29.038, 16.947], [-3.23, -29.083, 16.973], [-4.656, -26.613, 16.981], [-6.028, -24.096, 16.902], [-7.392, -26.588, 16.989], [-3.242, -24.072, 17.038], [-4.694, -21.617, 17.009], [-6.063, -19.15, 16.945], [-7.513, -21.632, 16.958], [-3.369, -19.16, 16.965], [-4.75, -16.69, 16.937], [-6.071, -14.182, 16.975], [-7.548, -16.711, 17.088], [-3.342, -14.206, 16.965], [-4.688, -31.566, 16.908], [-7.484, -31.502, 17.016], [-7.48, -28.223, 19.188], [-4.679, -28.223, 19.188], [-6.079, -25.747, 19.188], [-7.48, -23.271, 19.188], [-3.278, -25.747, 19.188], [-4.679, -23.271, 19.188], [-6.079, -20.796, 19.188], [-7.48, -18.32, 19.188], [-3.278, -20.796, 19.188], [-4.679, -18.32, 19.188], [-6.079, -15.845, 19.188], [-7.48, -13.369, 19.188], [-3.278, -15.845, 19.188], [-4.679, -13.369, 19.188], [-6.079, -30.698, 19.188], [-3.278, -30.698, 19.188], [-6.079, -29.048, 21.413], [-3.278, -29.048, 21.413], [-4.679, -26.572, 21.413], [-6.079, -24.097, 21.413], [-7.48, -26.572, 21.413], [-3.278, -24.097, 21.413], [-4.679, -21.621, 21.413], [-6.079, -19.145, 21.413], [-7.48, -21.621, 21.413], [-3.278, -19.145, 21.413], [-4.679, -16.67, 21.413], [-6.079, -14.194, 21.413], [-7.48, -16.67, 21.413], [-3.278, -14.194, 21.413], [-4.679, -31.523, 21.413], [-7.48, -31.523, 21.413]]}, "structure_relaxed_by_DFT": {"cell_angstrom": [[-5.602, 0.0, 0.0], [0.0, -19.805, 0.0], [0.0, 0.0, 26.913]], "elements": ["O", "O", "O", "O", "O", "Mo", "Mo", "Mo", "Mo", "Mo", "O", "O", "O", "O", "O", "Sr", "Sr", "Sr", "Sr", "Sr", "O", "O", "O", "O", "O", "O", "O", "O", "O", "O", "Mo", "Mo", "Mo", "Mo", "Mo", "O", "O", "O", "O", "O", "Sr", "Sr", "Sr", "Sr", "Sr", "O", "O", "O", "O", "O", "O", "O", "O", "O", "O", "Sr", "Sr", "Sr", "Sr", "Sr", "Mo", "Mo", "Mo", "Mo", "Mo", "O", "O", "O", "O", "O", "O", "O", "O", "O", "O", "Re", "Re", "Re", "Re", "Re", "Re", "Re", "Re", "Re", "Re", "Re", "Re", "Re", "Re", "Re", "Re", "Re", "Re", "Re", "Re", "Re", "Re", "Re", "Re", "Re", "Re", "Re", "Re", "Re", "Re", "Re", "Re", "Re", "Re", "Re", "Re", "Re", "Re", "Re", "Re", "Re", "Re", "Re", "Re", "Re", "Re", "Re", "Re", "Re", "Re", "Re", "Re", "Re", "Re", "Re", "Re", "Re", "Re", "Re", "Re", "Re", "Re", "Re", "Re"], "positions_angstrom": [[-3.975, -15.843, 5.5], [-3.975, -11.882, 5.5], [-3.975, -7.921, 5.5], [-3.975, -3.96, 5.5], [-3.975, -19.804, 5.5], [-5.446, -15.841, 6.559], [-5.446, -11.88, 6.559], [-5.446, -7.919, 6.559], [-5.446, -3.958, 6.559], [-5.446, -19.802, 6.559], [-0.023, -13.862, 6.553], [-0.023, -9.902, 6.553], [-0.023, -5.941, 6.553], [-0.023, -1.98, 6.553], [-0.023, -17.823, 6.553], [-2.717, -13.862, 6.534], [-2.717, -9.901, 6.534], [-2.717, -5.94, 6.534], [-2.717, -1.979, 6.534], [-2.717, -17.823, 6.534], [-4.439, -15.845, 8.249], [-4.439, -11.884, 8.249], [-4.439, -7.923, 8.249], [-4.439, -3.962, 8.249], [-4.439, -0.001, 8.249], [-1.554, -15.842, 7.737], [-1.554, -11.882, 7.737], [-1.554, -7.921, 7.737], [-1.554, -3.96, 7.737], [-1.554, -19.803, 7.737], [-2.801, -15.844, 9.346], [-2.801, -11.883, 9.346], [-2.801, -7.922, 9.346], [-2.801, -3.961, 9.346], [-2.801, 0.0, 9.346], [-2.801, -13.863, 9.346], [-2.801, -9.902, 9.346], [-2.801, -5.942, 9.346], [-2.801, -1.981, 9.346], [-2.801, -17.824, 9.346], [0.0, -13.863, 9.346], [0.0, -9.902, 9.346], [0.0, -5.942, 9.346], [0.0, -1.981, 9.346], [0.0, -17.824, 9.346], [-1.198, -15.846, 10.392], [-1.184, -11.979, 10.598], [-1.24, -7.861, 10.375], [-1.24, -4.027, 10.379], [-1.174, 0.093, 10.557], [-3.832, -15.858, 11.08], [-3.951, -11.909, 11.008], [-4.016, -7.838, 11.064], [-4.013, -4.054, 11.054], [-3.935, -19.759, 11.004], [-2.467, -13.847, 11.93], [-2.636, -9.932, 11.885], [-2.561, -5.937, 11.988], [-2.656, -1.946, 11.898], [-2.408, -17.808, 11.939], [0.59, -15.857, 12.638], [0.212, -11.825, 12.431], [0.176, -8.017, 12.513], [0.18, -3.88, 12.506], [0.214, -19.88, 12.418], [-5.093, -13.86, 12.458], [-5.553, -9.89, 11.879], [-5.628, -5.945, 12.566], [-5.519, -1.993, 11.863], [-5.194, -17.84, 12.454], [-1.263, -15.765, 12.988], [-1.749, -11.76, 13.457], [-1.674, -8.055, 12.881], [-1.666, -3.806, 12.894], [-1.702, -19.886, 13.29], [-7.45, -28.142, 14.866], [-4.544, -28.298, 14.754], [-5.969, -25.754, 14.814], [-7.461, -23.319, 14.876], [-3.261, -25.734, 15.006], [-4.538, -23.296, 14.749], [-6.065, -20.762, 14.826], [-7.566, -18.455, 14.965], [-3.418, -20.714, 14.808], [-4.787, -18.296, 14.576], [-6.442, -15.855, 14.952], [-7.526, -13.316, 14.961], [-3.458, -15.893, 14.834], [-4.758, -13.485, 14.582], [-6.02, -30.677, 14.84], [-3.354, -30.735, 14.779], [-6.053, -29.043, 16.916], [-3.247, -29.085, 16.951], [-4.681, -26.637, 16.926], [-6.054, -24.115, 16.881], [-7.429, -26.622, 16.957], [-3.262, -24.113, 16.999], [-4.725, -21.657, 16.942], [-6.098, -19.168, 16.912], [-7.533, -21.658, 16.946], [-3.38, -19.168, 16.925], [-4.752, -16.695, 16.88], [-6.098, -14.216, 16.939], [-7.546, -16.74, 17.054], [-3.366, -14.212, 16.917], [-4.706, -31.59, 16.864], [-7.501, -31.554, 16.948], [-7.509, -28.229, 19.17], [-4.708, -28.229, 19.17], [-6.108, -25.753, 19.17], [-7.509, -23.278, 19.17], [-3.308, -25.753, 19.17], [-4.708, -23.278, 19.17], [-6.108, -20.802, 19.17], [-7.509, -18.326, 19.17], [-3.308, -20.802, 19.17], [-4.708, -18.326, 19.17], [-6.108, -15.851, 19.17], [-7.509, -13.375, 19.17], [-3.308, -15.851, 19.17], [-4.708, -13.375, 19.17], [-6.108, -30.704, 19.17], [-3.308, -30.704, 19.17], [-6.108, -29.054, 21.395], [-3.308, -29.054, 21.395], [-4.708, -26.578, 21.395], [-6.108, -24.103, 21.395], [-7.509, -26.578, 21.395], [-3.308, -24.103, 21.395], [-4.708, -21.627, 21.395], [-6.108, -19.152, 21.395], [-7.509, -21.627, 21.395], [-3.308, -19.152, 21.395], [-4.708, -16.676, 21.395], [-6.108, -14.2, 21.395], [-7.509, -16.676, 21.395], [-3.308, -14.2, 21.395], [-4.708, -31.529, 21.395], [-7.509, -31.529, 21.395]]}, "notes_on_the_results": {"known_limit": "The work to part is the strained film's, while the metal's surface energy is the unstrained one. The contact angle, the cap on the work of adhesion and any interface energy therefore mix the two, and may be biased where the strain changes the film's area by over 5%, as it does in this cell. The size of that bias wasn't calculated. There is no Hubbard U, and no spin unless the metal is a magnet, so the oxide's metal ions at the cut face may be poorly described. ", "warnings": ["The ceramic's top, from which the height is taken, is at its highest O, and 0.26 Å above the bare face's. Of the atoms in its outer 1 Å, 4 of 8 O have risen by 0.27 to 0.43 Å, 5 of 5 Mo have risen by 0.29 to 0.50 Å and 3 of 8 O have sunk by 0.21 to 0.31 Å. The rest have kept their heights within 0.1 Å."]}, "run_times": ["search of a film's placings with PET-MAD (139 atoms): 178 s on 16 vCPUs (AMD EPYC).", "r²SCAN+rVV10 relaxation of a slab, 5 runs (64 to 139 atoms): 48 to 1,199 s each on 16 vCPUs (AMD EPYC, Intel Xeon)."]}